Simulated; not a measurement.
{"formula": "Fe3Ni2Pd3", "space_group": "Pmmm", "property": "magnetic ground state among collinear orders", "method": {"name": "r²SCAN", "program": "dft", "known_error": "On metals of V to Ni other than oxides and halides in our tests, it told rightly whether a magnet has a net moment or is an antiferromagnet in 82 of 96, made strong magnets' net moments 14% too large on average, and gave moments to 13 of 22 that have no magnetic order. Its competing phases and elements may have used any of our builds. Put on one zero, their energies agreed within 0.13 meV per atom in nine of ten, but about one magnetic run in fifty ended in another state."}, "notes": ["The moments are spins alone, and a site's is that within a sphere whose radius is about 0.4 of its atom's shortest bond.", "A label such as Fe1 counts that element's sites, in the structure's order.", "Moments that are too large can reverse the polarisation's sign, as they do in iron.", "r²SCAN puts the magnetic metals Cr, Fe and Co too low in energy beside many of their compounds, so one that has been made can seem unstable, most of all where that element is among its competing phases.", "In our tests r²SCAN made most magnetic metals' net moments too large, a few by over half. A weak moment can be several times too large, and even a large one may not be real."], "caution": "Some of these results are doubtful; see the notes after them.", "values": {"magnetic_order": "ferromagnetic", "kind_of_order_is_decided_in_this_method": true, "net_moment_μB_per_formula_unit": 11.82, "magnetisation_T": 1.34, "site_moments_μB": {"Fe1": 3.18, "Fe2": 3.41, "Fe3": 3.12, "Ni": 0.85, "Pd1": 0.33, "Pd2": 0.34}, "spin_polarisation_at_fermi_level_percent": -46, "list_of_orders": [{"order": "parallel spins", "energy_meV_per_magnetic_atom": 0}, {"order": "spins opposed in none of the Fe1–Fe3 pairs at 2.61 Å and half of the Fe1–Fe2 pairs at 3.77 Å", "energy_meV_per_magnetic_atom": 50}, {"order": "spins opposed in none of the Fe1–Fe3 pairs at 2.61 Å and all of the Fe1–Fe2 pairs at 3.77 Å", "energy_meV_per_magnetic_atom": 77}, {"order": "spins opposed in all of the Fe1–Fe3 pairs at 2.61 Å and all of the Fe1–Fe2 pairs at 3.77 Å", "energy_meV_per_magnetic_atom": 109}]}, "structure": {"cell": {"a": 3.629, "b": 3.752, "c": 7.568}, "sites": [["Fe", "1a", 0, 0, 0], ["Fe", "1c", 0, 0, 0.5], ["Fe", "1f", 0.5, 0.5, 0], ["Ni", "2r", 0, 0.5, 0.2412], ["Pd", "1h", 0.5, 0.5, 0.5], ["Pd", "2s", 0.5, 0, 0.2435]], "relaxed_in": "r²SCAN", "starting_structure": "a calculated one from the Alexandria database"}, "ground_state": {"method": "r²SCAN", "program": "dft", "energy_above_hull_meV_per_atom": 39}, "notes_on_the_results": {"notes": ["By their coarse meshes of k-points, the list's energies can be several meV off.", "The polarisation is averaged over about 0.1 eV, and is negative since it favours the minority spin.", "This is the lowest state found from 17 collinear starts. The list's distances and energies, per Fe or Ni atom, are from rougher runs with fewer k-points, on the structure relaxed from parallel spins. With the two compared states relaxed and with the full k-points, the best other state lies 49 meV per Fe or Ni atom higher. The list leaves out further states, from +132 up."]}}